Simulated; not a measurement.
{"formula": "TlMgTeI", "space_group": "P3m1", "property": "orbital make-up of the electronic states", "method": {"name": "r²SCAN+rVV10, with Löwdin's projections of the states", "program": "our DFT code", "known_error": "In our tests on 61 crystals, our DFT code and VASP agreed within 0.05 eV on a centre and 1 point on a share nine times in ten, but another choice of orbitals often changes a share by 10 to 60% of itself, and typically moves a centre by 0.1 eV, or by 0.3 for an early metal's d and 0.7 for a metal's p."}, "notes": ["Our DFT code projects the states on free atoms' orbitals, made orthogonal by Löwdin's method, and our own script averages over energy, so counts and shares are approximate.", "A shell's centre is the mean energy of the middle 80% of its filled states, over all its element's atoms, and its marks are the means around their 10% and 90% points. Its count includes its share of the bonds, so a formally empty shell has one too.", "Energies are from the valence-band top, and states are counted down to −17 eV. A shell may have gaps between its marks, so its centre is a mean and needn't be a level. Weight in a distant band can pull a mark far out, and the centre too.", "The shares of the highest filled and the lowest empty state are means over any states that are degenerate with them. Those within 0.3 eV can differ, since a flatter band nearby can outweigh that state.", "The rest of the states lies in shells that aren't named, such as most elements' outer s, or in no orbital, as between the atoms. Most metals' empty p shells aren't projected on, so their neighbours' counts and shares take in part of that weight.", "These states are calculated without spin–orbit coupling, which would split I 5p, Te 5p and Tl 6p.", "The remaining notes are on the crystal's structure and ground state.", "Without spin–orbit coupling, the gap in r²SCAN+rVV10 of a halide of Tl or Pb is typically about 10% too narrow.", "With spin–orbit coupling a gap in r²SCAN+rVV10 is usually too narrow, so it needn't be nearer the real one than the gap without."], "values": {"filled_shells": {"Tl 6s": {"electrons_per_atom": 2.0, "centre_eV": -4.56, "lower_mark_eV": -5.5, "upper_mark_eV": -0.9}, "Tl 6p": {"electrons_per_atom": 1.0, "centre_eV": null, "lower_mark_eV": null, "upper_mark_eV": -1.3}, "Te 5s": {"electrons_per_atom": 1.8, "centre_eV": -10.3, "lower_mark_eV": -10.9, "upper_mark_eV": -9.3}, "Te 5p": {"electrons_per_atom": 5.1, "centre_eV": -1.74, "lower_mark_eV": -3.6, "upper_mark_eV": -0.7}, "I 5p": {"electrons_per_atom": 5.4, "centre_eV": -2.17, "lower_mark_eV": -3.9, "upper_mark_eV": -1.1}}, "shares_within_0.3_eV_of_the_valence_band_top_percent": {"Te 5p": 50, "I 5p": 24, "Tl 6s": 21, "Tl 6p": 2, "Te 5s": 1, "the rest": 3}, "shares_within_0.3_eV_of_the_conduction_band_bottom_percent": {"Tl 6p": 58, "Te 5p": 7, "I 5p": 4, "Te 5s": 2, "the rest": 30}, "shares_of_the_highest_filled_state_percent": {"Te 5p": 46, "I 5p": 27, "Tl 6s": 22, "Te 5s": 1, "Tl 6p": 1, "the rest": 3}, "shares_of_the_lowest_empty_state_percent": {"Tl 6p": 54, "Te 5p": 8, "I 5p": 4, "Te 5s": 2, "the rest": 31}}, "structure": {"cell": {"a": 4.543, "c": 8.291}, "sites": [["Tl", "1a", 0, 0, 0], ["Mg", "1b", "1/3", "2/3", 0.4072], ["Te", "1c", "2/3", "1/3", 0.2857], ["I", "1b", "1/3", "2/3", 0.7385]], "relaxed_in": "r²SCAN+rVV10", "starting_structure": "a calculated one from the Alexandria database"}, "ground_state": {"method": "r²SCAN+rVV10", "program": "our DFT code", "energy_above_hull_meV_per_atom": 55, "magnetic_order": "none"}, "notes_on_the_results": {"notes": ["Part of Tl 6p lies far down, among the s bands, which pull its lower mark down to −11.6 eV, and can pull its centre too, which comes out at −3.85 eV, so neither is given as a value."]}, "run_times": {"this_property": ["Our DFT code, r²SCAN+rVV10 single point with density of states (4 atoms, 147 k-points, 1,372-point k-mesh for the density of states): 42 s on 4 vCPUs (Intel Xeon)."]}}